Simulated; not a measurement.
{"formula": "Na3NpHf2N6", "space_group": "C2/m", "property": "effective masses", "method": {"name": "r²SCAN without spin–orbit coupling or phonons, as the bare bands' conductivity masses, averaged over each edge's carriers at 300 K", "program": "The DFT code and BoltzTraP2 26.3.1"}, "notes": ["A carrier's mass is the harmonic mean over directions.", "The distance to the next band is the least at one k-point, among the states within 0.1 eV of the edge.", "A density-of-states mass gives the effective density of states at 300 K, and can lie under the conductivity mass where a band isn't parabolic.", "In reality an actinide's 5f bands are much changed by spin–orbit coupling and by correlation, which are left out, so the figures for any edge that is made of them are only a rough guide.", "Coordinates of k are in the reciprocal axes of the conventional cell.", "The remaining notes are on the crystal's structure and ground state.", "With spin–orbit coupling a gap in r²SCAN is usually too narrow, so it needn't be nearer the real one than the gap without."], "caution": "Some of these results are doubtful; see the notes after them.", "structure": {"cell": {"a": 5.681, "b": 9.85, "c": 5.951, "beta": 108.57}, "sites": [["Na", "2a", 0, 0, 0], ["Na", "4g", 0, 0.3322, 0], ["Np", "2d", 0, 0.5, 0.5], ["Hf", "4h", 0, 0.1668, 0.5], ["N", "4i", 0.2417, 0, 0.6895], ["N", "8j", 0.2247, 0.3388, 0.6909]], "relaxed_in": "r²SCAN", "starting_structure": "a calculated one from the Alexandria database"}, "values": {"electron_mass_mₑ": 19, "electron_masses_by_direction_mₑ": {"at 11° from c": 11, "at 11° from the normal to the bc plane": 27, "along b": 33}, "electron_density_of_states_mass_mₑ": 12, "effective_density_of_conduction_states_at_300_K_per_cm3": 1.1e+21, "conduction_bottom_at": "zone-boundary point k = (0, 1, 0.5)", "distance_to_the_next_conduction_band_eV": 0.42, "hole_mass_mₑ": 2.3, "hole_masses_by_direction_mₑ": {"at 7° from [101]": 1.8, "along b": 2.2, "at 4° from [10−1]": 3.7}, "hole_density_of_states_mass_mₑ": 2.8, "effective_density_of_valence_states_at_300_K_per_cm3": 1.2e+20, "valence_top_at": "Γ", "distance_to_the_next_valence_band_eV": 0.48}, "ground_state": {"method": "r²SCAN", "program": "dft", "energy_above_hull_meV_per_atom": 29, "magnetic_order": "none"}, "notes_on_the_results": {"notes": ["HSE06 puts the valence top at zone-boundary point k = (0, 1, 0), so the holes' masses may differ from these.", "The gap of these bands, 0.71 eV, is well under HSE06's with spin–orbit coupling, 1.88, so their edges may be other states than the real ones, or have other shapes.", "The remaining notes are on the crystal's structure and ground state.", "At its size, the gap in r²SCAN is typically 20 to 40% too narrow, by our tests, and can be under half the real one."], "on_the_method": {"known_error": "We have no test on bands as narrow as its electrons', whose masses depend strongly on the functional, and whose real carriers often hop as small polarons."}}, "run_times": {"this_property": ["r²SCAN single point with band energies, 5 runs (12 atoms, 160 k-points): from 13 s (bands at 110 k-points) to 16 s (bands at 320 k-points) on 16 vCPUs, summing to 70 s.", "BoltzTraP2, band interpolation and Boltzmann transport (12 atoms, 3 bands, 639 irreducible k-points): 8 s on 4 vCPUs (AMD EPYC).", "Together these used 19 vCPU-minutes."]}}